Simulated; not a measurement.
{"formula": "Hf3NiPd3As4", "space_group": "Pm", "property": "plasma frequency and Fermi velocity", "method": {"name": "r²SCAN", "program": "The DFT code and BoltzTraP2 26.3.1", "known_error": "In our tests on 28 metals, its plasma frequencies missed the measured ones by 13% in the median and were mostly too high, most of all in the magnets Fe and FeSn, at 1.7 and 2.6 times the measured."}, "notes": ["BoltzTraP2 interpolated the bands from 2126 irreducible k-points. The sums over the Fermi surface are at 300 K, without spin–orbit coupling. The plasma frequency is Drude's, unscreened. All electrons are taken to have one mean free path λ, which isn't calculated. Correlations that make electrons heavier are left out."], "caution": "Some of these results are doubtful; see the notes after them.", "structure": {"cell": {"a": 6.526, "b": 3.874, "c": 7.554, "beta": 90.57}, "sites": [["Hf", "1a", 0, 0, 0], ["Hf", "1a", 0.4986, 0, 0.1427], ["Hf", "1b", 0.5726, 0.5, 0.5148], ["Ni", "1a", 0.8868, 0, 0.3731], ["Pd", "1a", 0.4146, 0, 0.7638], ["Pd", "1b", 0.1791, 0.5, 0.2672], ["Pd", "1b", 0.6872, 0.5, 0.8883], ["As", "1a", 0.2782, 0, 0.4553], ["As", "1a", 0.8247, 0, 0.6808], ["As", "1b", 0.2744, 0.5, 0.9426], ["As", "1b", 0.7896, 0.5, 0.2115]], "relaxed_in": "r²SCAN", "starting_structure": "a calculated one from the Open Quantum Materials Database"}, "values": {"plasma_frequency_eV": 0.84, "rms_fermi_velocity_1e5_m_per_s": 2.27, "resistivity_times_mean_free_path_1e-16_ohm_m2": 178, "lowest_plasma_frequency_eV": 0.59, "highest_plasma_frequency_eV": 0.98, "resistivity_times_mean_free_path_along_best_axis_1e-16_ohm_m2": 118, "resistivity_times_mean_free_path_along_worst_axis_1e-16_ohm_m2": 408}, "ground_state": {"method": "r²SCAN", "program": "dft", "energy_above_hull_meV_per_atom": 18, "magnetic_order": "none"}, "notes_on_the_results": {"notes": ["The plasma frequency is 0.98 eV along b, 0.90 at 5° from [101] and 0.59 at 4° from [10−1], with a root mean square of 0.84. On their own k-mesh, these sums have 0.091 states per eV and atom at the Fermi level.", "The resistivity times λ is 118 × 10⁻¹⁶ Ω m² along b, 168 at 5° from [101] and 408 at 3° from [10−1], with a harmonic mean of 178.", "In this method it has few carriers, whose number rests on a slight overlap of the bands, so these figures are only rough."]}, "run_times": {"this_property": ["r²SCAN single point with band energies, 8 runs (11 atoms, 240 k-points): from 39 s (bands at 280 k-points) to 1.7 min (bands at 1,063 k-points) on 16 vCPUs, summing to 7.5 min.", "BoltzTraP2, band interpolation and Boltzmann transport, 4 runs (11 atoms): from 2 s (4 bands, 110 irreducible k-points) to 17 s (5 bands, 2,126 irreducible k-points) on 4 vCPUs (Intel Xeon), summing to 24 s.", "Together these used 2.0 vCPU-hours."]}}